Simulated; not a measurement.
{"material": "amorphous SiO₂/largely crystalline HfO₂ with an oxide layer of 75% W and 25% Sr", "family": "dipole layers between amorphous silica and largely crystalline hafnia", "design": {"dopant": "W", "codopant": "Sr", "share": 25}, "added_cations_1e14_per_cm2": {"Sr": 1.81, "W": 5.44}, "method": "Learned potentials made this structure. NEP89 quenched the two films, and PET-MAD relaxed them, and then, with every mass set to 25 u, melted the middle of the stack at 5000 K, held it at 3200 K for 4.5 ps, cooled it to 1400 K in 9 ps and then to 100 K, and relaxed it. r²SCAN at 500 eV (PAW, Γ point, dipole correction) then relaxed it for up to 12 steps, towards 0.12 eV/Å. Atoms tagged 0 stayed where the potentials put them, and those tagged 2 moved as one body. The undoped stacks' and crystalline oxides' values were calculated beforehand in the DFT code, with the same PAW files. A threshold shift is the vacuum step of a blank, which is the same stack with a layer of HfO₂, less this stack's.", "check_against_measurements": "This method missed its check: for six elements, differences between mean shifts were 0.32 V off, where 0.25 was allowed and predicting no change gives 0.44. That supports a large change's direction, and not its size. The other quantities are unchecked. Measured with Sr alone, in other stacks: the most negative of five caps of unknown dose (Kirsch et al., Applied Physics Letters, 2008), whose shifts were 0.25 to 0.6 V in size (Sivasubramani et al., VLSI Symposium 2007). No measured shift was compared for W.", "limits": "There is no silicon channel, gate metal or fixed charge, and the layer was put at the interface by hand. The potentials have no explicit long-range electrostatics. PET-MAD's energies favour large dipoles more than r²SCAN's do, so it probably exaggerates differences between layers. The slab's free faces can set its gap. The melt's height is fixed by an assumed volume for each oxide, which the added thickness mostly repeats.", "note": "This is one small glass. Its step scatters from glass to glass by 0.6 to 1.2 V, depending on the layer, so only the mean of many is a prediction. A state's shares are as the DFT code divides it among the atoms, and another division would give other shares.", "zero_of_the_shifts": "The blank only adds HfO₂ to HfO₂, which should shift nothing, yet its vacuum step lies 0.26 ± 0.05 V from that of the stack with no layer, for an unknown cause. So the zero of these shifts is unsure by about that much, and those from the blank were mostly more negative than the measured ones.", "threshold_shift_of_all_cells_V": {"mean": -0.501, "standard_error": 0.077, "cells": 128, "mean_from_the_stack_with_no_layer": -0.236}, "r2SCAN": {"vacuum_step_hafnia_less_silica_eV": -1.228, "slab_gap_eV": 2.828, "highest_filled_state_shares": {"O": 0.95, "Si": 0.0, "Hf": 0.04, "W": 0.01, "Sr": 0.0}, "lowest_empty_state_shares": {"O": 0.37, "Si": 0.0, "Hf": 0.06, "W": 0.57, "Sr": 0.0}, "threshold_shift_V": -0.416, "largest_force_left_eV_per_angstrom": 0.668, "dopants": {"Sr": {"effective_coordination_number": 5.7, "oxygen_bond_angstrom": 2.508, "share_of_its_oxygens_on_Si": 0.08, "share_of_its_oxygens_on_Hf": 0.42}, "W": {"effective_coordination_number": 4.33, "oxygen_bond_angstrom": 1.822, "share_of_its_oxygens_on_Si": 0.04, "share_of_its_oxygens_on_Hf": 0.7}}, "Si_O_Si_bridges": 47, "oxygens_on_one_Si": 2, "O_O_bonds": 0}, "structure_from_the_learned_potentials": {"cell_angstrom": [10.5, 10.5, 30.0], "elements": "O O O O O O Si Si Si O O O Si O Si Si Si Si O O O O O Si O O O Si O O Si O O O Si O O O Si O O Si O O O O O Si Si O Si O O O O O Si O O Si O Si O Si Si Si O O Si O O O O Hf Hf O Hf Hf O O Hf O O O Hf O O O O O O O Hf O Hf O O O O O Hf Hf O O O Hf Hf Hf O Hf O Hf O O O Hf O Hf O O O O O Hf O O O O O Hf O O Hf O Hf O O O Hf O O Hf Hf O O O O O O O O W W O O O O O O W O Sr O Sr O O O W W O W O", "tags": "1100110000001101000110000111010110110110110000010000101110000101010101111222211212222121212221212122212221121111211212122121111222121111111122121111111111111111111111111111", "positions_angstrom": [[9.523, 6.109, 17.444], [3.892, 5.509, 10.792], [2.245, 6.961, 5.792], [9.739, 0.756, 5.006], [0.965, 1.16, 11.005], [7.348, 10.064, 9.767], [4.377, 3.445, 6.574], [8.325, 4.834, 6.354], [2.793, 5.748, 6.721], [3.972, 4.904, 5.942], [1.731, 2.239, 8.644], [9.006, 8.667, 5.334], [4.999, 0.067, 11.938], [4.083, 9.327, 12.409], [6.05, 4.673, 8.582], [7.833, 0.17, 11.209], [5.438, 9.182, 6.41], [8.047, 7.608, 6.131], [8.058, 1.578, 6.777], [3.014, 2.789, 10.835], [3.494, 7.934, 10.252], [2.16, 9.079, 7.543], [0.265, 2.458, 6.582], [9.608, 6.411, 8.365], [4.755, 3.789, 8.134], [7.032, 3.834, 9.527], [2.901, 6.95, 12.65], [0.428, 10.13, 11.077], [3.973, 8.956, 5.735], [8.404, 4.167, 11.626], [6.451, 1.424, 6.654], [7.793, 1.781, 11.068], [3.521, 4.154, 12.945], [10.213, 9.863, 7.213], [9.798, 4.79, 11.027], [0.429, 3.706, 10.554], [1.187, 9.284, 5.135], [5.605, 6.148, 9.13], [4.137, 2.926, 12.004], [9.506, 5.06, 7.467], [9.504, 5.913, 9.896], [3.966, 5.695, 12.436], [5.422, 9.258, 8.053], [1.712, 4.614, 7.192], [3.032, 2.526, 6.46], [6.487, 8.022, 6.004], [5.645, 2.652, 5.942], [4.05, 6.555, 9.523], [9.346, 2.083, 5.916], [3.34, 6.514, 8.033], [2.411, 8.58, 6.007], [6.914, 4.845, 7.201], [6.604, 10.314, 12.266], [8.411, 7.38, 7.74], [0.41, 9.518, 9.609], [9.35, 10.164, 11.598], [1.527, 2.494, 10.253], [0.404, 7.352, 8.136], [8.251, 6.157, 5.417], [1.647, 2.975, 7.215], [6.047, 0.08, 5.851], [2.95, 8.343, 11.777], [5.942, 1.275, 8.187], [7.18, 3.267, 11.02], [10.173, 9.781, 5.592], [5.899, 10.419, 9.08], [8.738, 3.546, 5.432], [4.879, 0.196, 10.312], [0.667, 8.96, 8.157], [5.681, 3.372, 11.64], [1.508, 9.144, 11.845], [4.378, 1.426, 12.612], [6.002, 7.833, 15.646], [2.049, 4.412, 23.462], [9.046, 4.405, 23.468], [0.298, 0.27, 23.17], [0.303, 6.995, 24.563], [7.469, 7.747, 20.872], [7.643, 6.252, 19.536], [7.3, 5.521, 23.183], [5.99, 5.767, 15.21], [7.3, 0.272, 23.177], [5.552, 5.851, 24.994], [0.282, 2.992, 22.979], [3.799, 1.742, 24.563], [9.118, 9.353, 21.377], [2.047, 0.602, 24.98], [6.2, 3.688, 15.19], [5.546, 3.04, 24.948], [9.851, 7.893, 19.36], [2.058, 8.295, 24.926], [3.816, 8.244, 22.975], [0.294, 1.743, 24.562], [8.044, 5.9, 14.566], [3.807, 6.997, 24.562], [0.292, 5.371, 19.923], [9.053, 8.292, 24.94], [7.036, 3.844, 19.196], [2.053, 5.855, 24.986], [2.041, 3.042, 24.929], [5.553, 9.657, 23.458], [0.246, 7.325, 21.08], [9.049, 0.597, 24.988], [3.802, 0.272, 23.168], [5.557, 8.293, 24.938], [7.232, 2.817, 20.91], [5.662, 0.047, 19.531], [5.552, 4.406, 23.471], [5.63, 9.382, 21.259], [3.896, 2.832, 20.85], [2.176, 4.155, 21.29], [5.761, 5.458, 19.275], [5.544, 0.597, 24.986], [7.546, 9.383, 19.489], [2.294, 6.8, 20.788], [7.297, 1.743, 24.57], [4.36, 1.736, 18.922], [9.048, 9.656, 23.461], [5.511, 1.557, 21.079], [9.056, 5.85, 24.992], [3.807, 2.993, 22.982], [3.63, 2.882, 16.261], [3.804, 5.519, 23.178], [1.863, 10.374, 19.486], [5.557, 4.136, 21.303], [5.542, 6.887, 20.817], [3.932, 4.195, 19.218], [9.04, 3.04, 24.946], [7.295, 2.99, 22.985], [2.051, 9.661, 23.455], [7.454, 1.267, 19.482], [0.299, 5.518, 23.177], [3.887, 8.103, 20.81], [2.016, 1.815, 20.33], [0.32, 3.284, 20.802], [9.016, 6.773, 21.686], [3.364, 8.723, 16.406], [1.425, 8.782, 18.366], [2.296, 5.515, 19.188], [4.001, 6.898, 18.738], [0.297, 8.242, 22.977], [7.305, 6.997, 24.57], [8.904, 4.695, 18.739], [7.306, 8.241, 22.98], [5.3, 5.981, 13.274], [1.772, 3.804, 17.999], [9.113, 1.502, 21.326], [10.281, 0.226, 19.08], [8.935, 4.055, 21.333], [6.417, 1.317, 17.111], [10.295, 5.656, 12.325], [0.093, 7.631, 17.682], [9.761, 5.578, 14.118], [4.079, 6.176, 15.876], [9.778, 8.721, 16.574], [1.578, 6.409, 17.511], [3.77, 9.721, 19.58], [2.104, 0.982, 17.636], [1.858, 9.321, 21.259], [3.029, 2.473, 17.832], [9.902, 3.018, 19.122], [7.497, 9.623, 16.302], [6.077, 5.789, 17.343], [2.124, 4.865, 15.591], [5.608, 9.033, 17.927], [0.363, 6.662, 14.898], [8.422, 3.567, 16.967], [8.865, 0.191, 20.106], [4.621, 7.738, 16.97], [8.099, 1.411, 15.042], [7.263, 2.518, 16.105], [10.345, 4.034, 14.658]]}, "structure_after_r2SCAN": {"cell_angstrom": [10.5, 10.5, 30.0], "elements": "O O O O O O Si Si Si O O O Si O Si Si Si Si O O O O O Si O O O Si O O Si O O O Si O O O Si O O Si O O O O O Si Si O Si O O O O O Si O O Si O Si O Si Si Si O O Si O O O O Hf Hf O Hf Hf O O Hf O O O Hf O O O O O O O Hf O Hf O O O O O Hf Hf O O O Hf Hf Hf O Hf O Hf O O O Hf O Hf O O O O O Hf O O O O O Hf O O Hf O Hf O O O Hf O O Hf Hf O O O O O O O O W W O O O O O O W O Sr O Sr O O O W W O W O", "tags": "1100110000001101000110000111010110110110110000010000101110000101010101111222211212222121212221212122212221121111211212122121111222121111111122121111111111111111111111111111", "positions_angstrom": [[9.838, 5.813, 16.37], [3.68, 5.405, 10.59], [2.245, 6.961, 5.792], [9.739, 0.756, 5.006], [0.95, 1.145, 10.997], [7.371, 10.033, 9.753], [4.377, 3.445, 6.574], [8.325, 4.834, 6.354], [2.793, 5.748, 6.721], [3.972, 4.904, 5.942], [1.731, 2.239, 8.644], [9.006, 8.667, 5.334], [5.058, 0.016, 11.947], [4.156, 9.271, 12.422], [6.05, 4.673, 8.582], [7.89, 0.143, 11.185], [5.438, 9.182, 6.41], [8.047, 7.608, 6.131], [8.058, 1.578, 6.777], [3.048, 2.662, 10.831], [3.582, 7.927, 10.25], [2.16, 9.079, 7.543], [0.265, 2.458, 6.582], [9.608, 6.411, 8.365], [4.755, 3.789, 8.134], [7.092, 3.836, 9.466], [2.968, 6.878, 12.569], [0.467, 10.103, 11.082], [3.973, 8.956, 5.735], [8.466, 4.136, 11.575], [6.451, 1.424, 6.654], [7.855, 1.744, 10.996], [3.634, 4.124, 12.82], [10.213, 9.863, 7.213], [9.868, 4.821, 11.074], [0.51, 3.726, 10.598], [1.187, 9.284, 5.135], [5.612, 6.134, 9.168], [4.22, 2.837, 11.933], [9.506, 5.06, 7.467], [9.574, 5.914, 9.901], [3.992, 5.638, 12.179], [5.422, 9.258, 8.053], [1.712, 4.614, 7.192], [3.032, 2.526, 6.46], [6.487, 8.022, 6.004], [5.645, 2.652, 5.942], [4.048, 6.547, 9.481], [9.346, 2.083, 5.916], [3.34, 6.514, 8.033], [2.411, 8.58, 6.007], [6.914, 4.845, 7.201], [6.676, 10.275, 12.278], [8.411, 7.38, 7.74], [0.433, 9.51, 9.61], [9.383, 10.094, 11.597], [1.542, 2.476, 10.261], [0.404, 7.352, 8.136], [8.251, 6.157, 5.417], [1.647, 2.975, 7.215], [6.047, 0.08, 5.851], [3.013, 8.312, 11.768], [5.942, 1.275, 8.187], [7.258, 3.24, 10.946], [10.173, 9.781, 5.592], [5.923, 10.412, 9.076], [8.738, 3.546, 5.432], [4.928, 0.168, 10.33], [0.667, 8.96, 8.157], [5.718, 3.272, 11.473], [1.578, 9.129, 11.824], [4.465, 1.378, 12.628], [6.216, 7.685, 14.925], [2.382, 4.108, 22.67], [9.379, 4.102, 22.676], [0.63, -0.034, 22.379], [0.635, 6.691, 23.772], [7.768, 7.452, 20.107], [7.98, 6.043, 18.683], [7.633, 5.217, 22.392], [6.269, 5.616, 14.544], [7.633, -0.032, 22.386], [5.884, 5.548, 24.203], [0.614, 2.688, 22.188], [4.131, 1.438, 23.771], [9.515, 9.05, 20.551], [2.38, 0.298, 24.189], [6.576, 3.574, 14.253], [5.879, 2.736, 24.156], [10.351, 7.526, 18.435], [2.39, 7.991, 24.135], [4.149, 7.94, 22.183], [0.626, 1.44, 23.771], [8.248, 5.981, 14.148], [4.14, 6.693, 23.771], [0.6, 5.063, 19.17], [9.386, 7.988, 24.149], [7.422, 3.611, 18.44], [2.386, 5.551, 24.195], [2.374, 2.738, 24.138], [5.885, 9.353, 22.667], [0.571, 7.073, 20.277], [9.382, 0.293, 24.196], [4.134, -0.032, 22.377], [5.89, 7.99, 24.146], [7.606, 2.526, 20.105], [5.984, -0.239, 18.779], [5.885, 4.102, 22.679], [5.931, 9.068, 20.48], [4.282, 2.548, 20.087], [2.519, 3.857, 20.48], [6.104, 5.182, 18.504], [5.876, 0.293, 24.194], [7.865, 9.082, 18.768], [2.613, 6.52, 20.083], [7.629, 1.439, 23.778], [4.774, 1.486, 18.176], [9.381, 9.352, 22.669], [5.881, 1.265, 20.344], [9.388, 5.546, 24.2], [4.139, 2.689, 22.19], [4.057, 2.716, 15.52], [4.137, 5.215, 22.386], [2.194, 10.163, 18.665], [5.906, 3.837, 20.511], [5.875, 6.573, 20.071], [4.299, 3.926, 18.441], [9.372, 2.736, 24.154], [7.627, 2.686, 22.193], [2.383, 9.357, 22.663], [7.779, 0.965, 18.642], [0.631, 5.214, 22.386], [4.217, 7.808, 20.004], [2.381, 1.517, 19.512], [0.615, 3.04, 19.991], [9.34, 6.494, 20.851], [3.677, 8.684, 15.586], [1.71, 8.76, 17.18], [2.617, 5.22, 18.523], [4.344, 6.731, 18.026], [0.629, 7.939, 22.186], [7.637, 6.693, 23.778], [9.244, 4.517, 17.872], [7.639, 7.937, 22.188], [5.468, 5.94, 12.673], [2.138, 3.506, 17.298], [9.42, 1.19, 20.523], [10.617, -0.043, 18.28], [9.268, 3.758, 20.591], [6.692, 1.21, 16.107], [10.35, 5.694, 12.366], [0.48, 7.551, 16.706], [10.041, 5.671, 14.246], [4.348, 6.054, 15.286], [9.756, 8.557, 15.902], [1.888, 6.163, 16.948], [4.064, 9.462, 18.809], [2.544, 0.767, 16.831], [2.097, 9.016, 20.367], [3.461, 2.252, 17.076], [10.157, 2.795, 18.329], [7.662, 9.558, 15.203], [6.409, 5.432, 16.577], [2.48, 4.645, 15.031], [5.923, 8.934, 17.136], [0.855, 6.829, 14.692], [8.721, 3.391, 16.168], [9.191, -0.11, 19.292], [4.853, 7.651, 16.223], [8.504, 1.332, 14.134], [7.613, 2.407, 15.19], [10.641, 4.041, 14.389]]}, "run_times": ["melt and quench of 2 cells with the learned potential PET-MAD, 64 runs (172 atoms): 2,326 to 5,954 s each on 4 vCPUs (AMD EPYC, Intel Xeon).", "r²SCAN relaxation, 128 runs (172 atoms): 147 to 1,812 s each on 16 vCPUs (AMD EPYC, Intel Xeon).", "HSE06 single point, 4 runs (172 atoms): 486 to 867 s each on 16 vCPUs (AMD EPYC, Intel Xeon)."]}